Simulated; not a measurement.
{"formula": "HfS2", "space_group": "R-3m", "property": "refractive index and optical absorption", "method": {"name": "r²SCAN+rVV10 by independent particles, moved to HSE06's gap, without excitons, local fields, phonons or spin–orbit coupling", "program": "dft", "known_error": "In our tests on 54 crystals with direct gaps over 1.2 eV, it missed the refractive index measured below the gap by 3% on average, while Abbe numbers were about a quarter too high, and absorption near the edge was often only half the measured."}, "notes": ["Local fields would lower the index and the absorption most for light polarised perpendicular to its layers. In our tests on four layered semiconductors, that index less the one within the layers was 0.2 to 0.6 too high, so a large birefringence may be half the real one, and a small one many times too small or of the wrong sign.", "The onsets share the error of HSE06's gap. In our tests on 150 semiconductors to which it gave 1 to 4 eV, HSE06 missed the measured gap by 0.3 eV on average, and was up to about 1 eV too narrow in ionic ones.", "Coordinates of k are in the reciprocal axes of the conventional cell.", "The remaining notes are on the crystal's structure and ground state.", "The gap in r²SCAN+rVV10 is typically 20 to 30% too narrow, by our tests."], "caution": "Some of these results are doubtful; see the notes after them.", "values": {"refractive_index_at_long_wavelengths": 2.74, "electronic_permittivity": 7.48, "refractive_index_at_589_nm": 3.05, "refractive_index_at_589_nm_by_polarisation": {"across c": 3.21, "along c": 2.7}, "birefringence_at_long_wavelengths": 0.375, "birefringence_at_589_nm": 0.515, "abbe_number": null, "onset_of_direct_absorption_at_1_per_μm_eV": 2.83, "onset_above_band_gap_eV": 1.01, "onset_of_direct_absorption_at_10_per_μm_eV": 2.94, "direct_absorption_at_589_nm_per_μm": 0, "efficiency_of_an_ideal_solar_cell_0.5_μm_thick_by_direct_absorption_percent": 4.0}, "measured": ["Measured on HfS2 (P-3m1): electronic permittivity 6.2 (in the basal plane).", "Measured on HfS2 (P-3m1): electronic permittivity 6.2 (in the basal plane, infrared reflectivity).", "Measured on HfS2 (P-3m1): refractive index 2.49."], "structure": {"cell": {"a": 3.632, "c": 35.655}, "sites": [["Hf", "6c", 0, 0, 0.0824], ["S", "6c", 0, 0, 0.2106], ["S", "6c", 0, 0, 0.3755]], "relaxed_in": "r²SCAN+rVV10", "starting_structure": "a calculated one from the Alexandria database"}, "ground_state": {"method": "r²SCAN+rVV10", "program": "dft", "energy_above_hull_meV_per_atom": 0, "magnetic_order": "none"}, "notes_on_the_results": {"notes": ["Every transition is moved up by 0.59 eV, which makes the least direct gap 2.77 eV, as in HSE06. The band gap in HSE06 is 1.81 eV, and without phonons nothing is absorbed between the two.", "The transition across r²SCAN+rVV10's least direct gap, at a point near k = (0.17, 0, 0.05), is weak: its Kane energy 2|p|²/m is 0.03 eV, as a mean over polarisations (0.02 across c and 0.03 along c). The first transition at that point whose mean Kane energy is 1 eV or more lies 0.74 eV higher.", "The polarisations' onsets lie close together: their spread, from where one reaches 1 per μm to where all do, is 0.03 eV.", "Up to 10 eV, the mean ε₂, smoothed, has peaks of 17 at 3.6 eV and 9.0 at 7.1 eV.", "The mean index rises by 0.3663 from 656 to 486 nm, for an Abbe number of 5.6, which doesn't count, since with phonons the crystal would absorb some of that light across its indirect gap.", "Sunlight (AM1.5G) offers 19.3 mA/cm² above the band gap of 1.81 eV, of which a film 500 nm thick on a mirror, with no reflection at its front, absorbs 3.0 by direct transitions. With only the radiative loss of a perfect absorber with that gap, a film's efficiency would be 4.0%. With so indirect a gap a real film also absorbs with a phonon's help, as silicon does, and could be far more efficient."]}, "run_times": {"this_property": ["HSE06 single point with band energies, 2 runs (6 atoms, 128 k-points): 14 s (bands at 1 k-point) and 16 s (bands at 2 k-points) on 16 vCPUs (AMD EPYC).", "r²SCAN+rVV10 single point with independent-particle optics, 2 runs (6 atoms, 128 k-points): 10 s (1 k-point for the optics, 21 empty bands) and 3.5 min (36 empty bands) on 4 vCPUs (AMD EPYC).", "Together these used 22 vCPU-minutes."]}}